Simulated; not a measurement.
{"formula": "MgFe2O4", "space_group": "Imma", "property": "the optical frequencies, with the atoms that move in each", "method": {"name": "lattice dynamics at Γ, starting from the crystal as relaxed in HSE06", "program": "our DFT code", "run_in": "HSE06", "as_run": ["Our DFT code calculated the vibrations at Γ by perturbation theory in HSE06, for the relaxed crystal, in its magnetic order. The force constants come from a coarser k-mesh than usual, on which soft polar vibrations come out too soft."], "in_general": "The harmonic frequencies at the zone centre of the primitive cell are calculated in the ground state's own method and magnetic order, for a metal or an insulator. They leave out the longitudinal shift, anharmonicity and the rest of the zone, so they can't show that a crystal is stable. Against 15 or more crystals' measurements, r²SCAN's and HSE06's highest frequency was typically 2 or 3% off, more if soft. Our DFT code gives the force constants, or VASP the forces on displaced atoms, from which our own scripts take them. The scripts impose the crystal's symmetry and the acoustic sum rule, and find the modes.", "caveats": ["The real crystal is a cubic spinel that is mostly inverse, with Mg and Fe mixed on the octahedral sites. This is an ordered model of the wholly inverse one, in Imma, whose a and b axes lie at 45° to the cube's."]}, "notes": ["Our DFT code calculated the vibrations at Γ by perturbation theory in HSE06, for the relaxed crystal, in its magnetic order. The force constants come from a coarser k-mesh than usual, on which soft polar vibrations come out too soft."], "structure": {"cell": {"a": 5.913, "b": 5.917, "c": 8.349}, "sites": [["Mg", "4a", 0, 0, 0], ["Fe", "4c", 0.25, 0.25, 0.25], ["Fe", "4e", 0, 0.25, 0.6192], ["O", "8h", 0, 0.0133, 0.2489], ["O", "8i", 0.2416, 0.25, 0.0121]], "relaxed_in": "HSE06", "starting_structure": "a guess, made by putting its elements into the structure of NiFe2O4 from the Materials Project"}, "values": {"lowest_optical_vibration_at_Γ_in_cm⁻¹": 142, "highest_vibration_at_Γ_without_the_longitudinal_shift_in_cm⁻¹": 717}, "notes_on_the_results": {"notes": ["Optical vibrations at Γ in cm⁻¹, each with the element that has the largest share of its kinetic energy: 142 (86% Fe), 153 (74% Fe), 188 (57% Mg), 193 (93% Fe), 212 (76% Fe), 218 (77% Fe), 221 (79% Fe), 225 (70% Fe), 238 (47% Fe), 278 (60% Fe), 283 (59% Mg), 318 (79% O), 321 (100% O), 322 (99% O), 329 (100% O), 335 (100% O), 346 (98% O), 378 (61% O), 388 (60% O), 394 (71% O), 402 (74% O), 403 (48% O), 410 (49% Fe), 428 (58% Mg), 431 (46% Fe), 472 (84% O), 483 (83% O), 489 (81% O), 491 (71% Mg), 496 (97% O), 506 (89% O), 514 (86% O), 527 (85% O), 549 (95% O), 551 (84% O), 574 (95% O), 613 (95% O), 691 (99% O), 717 (100% O). In a polar crystal these are the transverse frequencies.", "Each element's frequency in cm⁻¹, if one of its atoms moved in every primitive cell, all in step, with the other atoms held, as a root mean square over sites and directions: Mg 360, Fe 285 and O 457. The root mean square of all the frequencies at Γ, with the three acoustic ones as zero, is 401 cm⁻¹."]}, "run_times": {"this_calculation": ["Our DFT code, HSE06 DFPT Γ-point phonons with their ground state (14 atoms, 3×3×3 k-mesh, spin-polarised): 11 min on 16 vCPUs (AMD EPYC)."]}}